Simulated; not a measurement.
{"formula": "Cu2B2SeS3", "space_group": "C2", "property": "point defect", "of": {"defect": "Se on S's site", "site": ["S", "4c", 0.2499, 0.7674, 0.3059]}, "method": {"name": "r²SCAN supercell at one k-point, searched from several starting structures in PBEsol, corrected for its size, and set against HSE06's band edges", "program": "VASP 6.6.1, with our DFT code for the band edges and the permittivity, and pydefect 0.10.1 for the correction", "known_error": "This sort of defect wasn't checked systematically, but donors' levels deeper than 0.1 eV were 0.4 eV from measured ones on average, and anion vacancies' 0.6 eV; formation energies were 0.5 eV off for Schottky and Frenkel pairs, nearly all in halides, and a like calculation of neutral oxygen vacancies was 0.8 eV off."}, "notes": ["An electron that might trap itself beside it wasn't sought. Only the nearest neighbours are listed, so longer bonds may be left out. HSE06 often makes so wide a gap too narrow, by a few tenths of an eV or, in the widest, by over 2 eV, so levels may lie further from one edge or both than is given, and one just inside the true gap may be missed. The edges' error also passes into the formation energies of charged states, and of those with a shallow or localised carrier.", "The remaining notes are on the crystal's structure and ground state.", "r²SCAN puts Cu's and Ag's filled d levels too high, so such a compound's gap is typically 0.6 to 1.1 eV too narrow, and can close."], "values": {"host_band_gap_eV": 2.57, "stable_charges": [0], "transition_levels": [], "formation_energy_with_fermi_level_at_valence_band_top_eV": {"0": 0.16, "-1": 3.25, "-2": 5.71}, "formation_energy_with_fermi_level_in_mid_gap_eV": 0.16, "growth_for_these_energies": {"favours_the_defect": "most", "chemical_potentials_from_elements_at_0_K_eV": {"Se": -0.17, "S": -0.58}, "in_equilibrium_with": ["the phases into which the crystal would decompose, in its place", "solid BS from our own calculations", "solid CuBS₂ from the Materials Project", "solid Cu₃BSe₄ from Alexandria"]}}, "structure": {"cell": {"a": 10.436, "b": 5.014, "c": 5.116, "beta": 118.37}, "sites": [["Cu", "4c", 0.1335, 0, 0.8728], ["B", "4c", 0.1283, 0.5226, 0.3879], ["Se", "2a", 0, 0.3104, 0], ["S", "2b", 0, 0.7168, 0.5], ["S", "4c", 0.2499, 0.7674, 0.3059]], "relaxed_in": "r²SCAN", "starting_structure": "a calculated one from the Open Quantum Materials Database"}, "ground_state": {"method": "r²SCAN", "program": "our DFT code", "energy_above_hull_meV_per_atom": 21, "magnetic_order": "none"}, "notes_on_the_results": {"notes": ["Charges from +2 to −2 were calculated, in a supercell of 64 atoms whose images lie 10.2 Å apart. There, at one mean-value k-point, away from Γ, VASP relaxed 18 defect structures with PBEsol, and then, with r²SCAN, the best at each charge that the defect held. A relaxation stops, often at its first step in the second functional, once it is predicted to gain under 4 meV more in the first or 8 meV in the second, and that gain is counted. One that runs out of steps may have up to 50 meV left. The size correction (after Kumagai and Oba) uses a static permittivity of 9.2 to 9.5 by axis. Of two sites it is on the one that is lowest at a charge of 0, by 0.01 eV in PBEsol. Its other charges were started only there, and on another site its levels may differ.", "Aligned by the mean electrostatic potential, HSE06's valence-band top lies 0.67 eV below r²SCAN's, and its conduction-band bottom 0.08 eV above r²SCAN's, whose gap is 1.82 eV with the supercell's settings. Unless it is said below, a deep level stays put while those edges move, so its depth changes by that edge's shift.", "The defect is neutral at every Fermi level, with no level in the gap. No negative state was found to be stable in the gap (though the crossing (0/−2) lies only 0.20 eV inside the conduction band).", "At a charge of 0, it has 2 B at 2.07 Å and 2 Cu at 2.37 Å, where S had 2 B at 1.95 Å and 2 Cu at 2.28 Å.", "At a charge of −2 it or the atoms near it can rearrange, but the best such structure that was found misses being stable by 0.41 eV where it comes nearest: it has 2 B at 2.05 to 2.10 Å and 2 Cu at 2.39 Å, where S had 2 B at 1.95 Å and 2 Cu at 2.28 Å, and one B atom has moved 1.1 Å off its site.", "These energies put the crystal 21 meV per atom above its competing phases of other formulas, which is within the functional's error, so it is taken as level with them, which narrows the chemical potentials' range or fixes them."]}, "run_times": {"this_property": ["Our DFT code, r²SCAN single point (8 atoms, 75 k-points): 9 s on 4 vCPUs (AMD EPYC).", "Our DFT code, HSE06 single point with band energies (8 atoms, 75 k-points, bands at 3 k-points): 45 s on 16 vCPUs (AMD EPYC).", "Our DFT code, r²SCAN single point with band energies (8 atoms, 180 k-points, bands at 4 k-points): 15 s on 4 vCPUs (AMD EPYC).", "Our DFT code, r²SCAN DFPT Γ-point phonons, permittivity and Born charges with their ground state (8 atoms, 128 k-points, further k-points of its own for the field's response): 28 s on 16 vCPUs (AMD EPYC).", "pydefect, finite-size charge corrections, 15 runs: 2 to 4 s each on 4 vCPUs, summing to 37 s.", "Its runs, timed or not, include those on the perfect crystal, and any on an element, but not those behind its hull of competing phases."]}}